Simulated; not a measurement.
{"formula": "AgPt2F11", "space_group": "I4/mcm", "property": "magnetic moments under pressure", "method": {"name": "r²SCAN, from cells of slightly less and more volume with the shape and atoms relaxed, at 0 K", "program": "dft", "known_error": "In our tests of r²SCAN on three strongly magnetic metals, the net moment's fall with pressure was within 12% of the measured one in two of them, but three times too small in YFe₂, and in 29 crystals whose d ln m/d ln V was 1 or more, another meta-GGA found no magnetic order in half, and typically differed by a factor of two in the rest."}, "notes": ["The values leave out spin–orbit coupling.", "The remaining notes are on the crystal's structure and ground state.", "Without a U, r²SCAN can turn an insulating oxide or halide with moments into a metal.", "The magnetic orders were compared without spin–orbit coupling, which is strong on Pt, and can change which is lowest.", "r²SCAN can give a metal moments that are too large, or that the real one lacks, and can choose the wrong order."], "caution": "Some of these results are doubtful; see the notes after them.", "structure": {"cell": {"a": 8.946, "c": 10.196}, "sites": [["Ag", "4a", 0, 0, 0.25], ["Pt", "8h", 0.1603, 0.6603, 0], ["F", "4d", 0, 0.5, 0], ["F", "8h", 0.3069, 0.8069, 0], ["F", "32m", 0.0566, 0.232, 0.3678]], "relaxed_in": "r²SCAN", "starting_structure": "a calculated one from the Alexandria database"}, "values": {"log_moment_slope_with_log_volume": 0.11, "hydrostatic_bulk_modulus_GPa": 34.6}, "ground_state": {"method": "r²SCAN", "program": "dft", "energy_above_hull_meV_per_atom": 59, "magnetic_order": "ferromagnetic"}, "notes_on_the_results": {"notes": ["With 2% less and more volume (steps of 0.02 in ln V), and the shape and atoms relaxed, in the same magnetic order, the pressure changes by +0.78 and −0.61 GPa, which is a bulk modulus of 34.6 GPa. Each 1% of volume changes a by 0.30% and c by 0.39%.", "The integral of the spin density's size, which is 0.15 μB per atom, changes by −0.17% when squeezed and by +0.26% when stretched, so d ln m/d ln V is 0.11. The net moment doesn't change.", "Its elastic constants didn't settle whether the structure is mechanically stable, and these results are for it with its symmetry kept.", "The remaining notes are on the crystal's structure and ground state.", "The crystal's relaxation began in space group Ibam with 28 atoms in the primitive cell, and ended within 0.03 Å of the higher symmetry of space group I4/mcm.", "The ground state's Fermi level lies about 0.2 eV below a gap of about 1.7 eV, with 4 holes between them for every 28 atoms.", "Spin–orbit coupling takes the ground state's largest spin moment from 0.32 to 0.20 μB."]}, "run_times": {"this_property": ["r²SCAN relaxation in a fixed cell, 6 runs (28 atoms, 6×6×6 k-mesh, spin-polarised): from 25 s (1 step) to 5.7 min (6 steps) on 16 vCPUs, summing to 15 min."]}}